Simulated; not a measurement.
{"formula": "NiS2", "space_group": "R-3m", "property": "one free layer's structure and bands, and the energy to peel it off the crystal", "method": {"name": "r²SCAN+rVV10, with HSE06 for the gap that is marked so", "program": "dft", "known_error": "In our tests its exfoliation energies lay within the wide scatter of measurements for three crystals and 35% under the one measurement for a fourth, the gaps of 11 monolayers were on average a fifth narrower than tunnelling spectra give on a substrate (which itself narrows them), and the ionisation energies of three dichalcogenides were within 0.15 eV of the usual values on a substrate, so that with the narrow gaps their affinities came out 0.4 to 0.6 eV too large, while wide-gap BN's ionisation energy was 1.5 eV too small. Those tests were all without HSE06."}, "notes": ["The layer's values leave out spin–orbit coupling.", "The shortest contact between the crystal's layers is S–S.", "The layer was relaxed with about 14 Å of vacuum between its images, keeping its symmetry, and wasn't tested for distortions or unstable vibrations. Its cell is converged to about 0.3% by its stress, with any steps made between relaxations in fixed cells.", "The space group and the ground state are the bulk crystal's, as are the sizes of the errors in the later notes, though their warnings about the method hold for the layer too."], "caution": "Some of these results are doubtful; see the notes after them.", "structure": {"free_layer": {"layer_group_in_its_standard_setting": "p-3m1", "cell": {"a": 3.299, "b": 3.299, "gamma": 120.0}, "columns": ["element", "x", "y", "height_Å"], "atoms": [["Ni", 0.0, 0.0, 0.0], ["S", 0.3333, 0.6667, -1.185], ["S", 0.6667, 0.3333, 1.185]], "relaxed_in": "r²SCAN+rVV10"}, "bulk_crystal": {"cell": {"a": 3.31, "c": 15.935}, "sites": [["Ni", "3a", 0, 0, 0], ["S", "6c", 0, 0, 0.2593]], "relaxed_in": "r²SCAN+rVV10", "starting_structure": "a calculated one from the Alexandria database"}}, "values": {"exfoliation_energy_meV_per_Å2": 20.7, "exfoliation_energy_meV_per_atom": 66, "exfoliation_energy_from_a_better_stacking_meV_per_Å2": 22.5, "layer_band_gap_eV": 0.6, "layer_gap_is_direct": false, "layer_least_direct_gap_eV": 1.18, "layer_valence_top_at": "Γ", "layer_conduction_bottom_at": "a point 0.7 of the way from Γ to K", "layer_band_gap_hse06_eV": 1.03, "layer_ionisation_energy_eV": 5.97, "layer_electron_affinity_eV": 5.37, "layer_magnetic_order": "none", "layer_thickness_between_outermost_nuclei_Å": 2.37, "layer_strain_when_freed_percent": -0.3, "layer_spacing_in_the_crystal_Å": 5.31, "shortest_contact_between_layers_Å": 3.52}, "ground_state": {"method": "r²SCAN+rVV10", "program": "dft", "energy_above_hull_meV_per_atom": 122, "magnetic_order": "none"}, "notes_on_the_results": {"notes": ["By an estimate from runs of rigid layers, the crystal would gain 1.8 meV/Å² by sliding its layers to another stacking.", "Where the edges lie is less sure than the gap, since other valleys may come close.", "In HSE06, by the DFT code, at the same positions and without spin–orbit coupling, the layer's gap is 1.03 eV, indirect by 0.61 eV. The crystal's gap in HSE06 is zero.", "The remaining notes are on the crystal's structure and ground state.", "The crystal lies 122 meV per atom above another structure of this formula, a measured one (COD 9008392) in space group Pa-3."]}, "run_times": {"this_property": ["r²SCAN+rVV10 single point, 6 runs (3 atoms): from 6 s (100 k-points, cell with vacuum) to 49 s (3,757 k-points) on 4 vCPUs (Intel Xeon), summing to 2.0 min.", "r²SCAN+rVV10 single point (3 atoms, 3,757 k-points): 14 s on 16 vCPUs (Intel Xeon).", "r²SCAN+rVV10 relaxation in a fixed cell, 3 runs (3 atoms, 289 k-points, cell with vacuum): from 8 s (3 steps) to 9 s (4 steps) on 4 vCPUs (Intel Xeon), summing to 25 s.", "r²SCAN+rVV10 single point with band energies, 3 runs (3 atoms, 100 k-points, cell with vacuum): from 6 s (bands at 19 k-points) to 10 s (bands at 116 k-points) on 4 vCPUs (Intel Xeon), summing to 23 s.", "HSE06 single point with band energies, 2 runs (3 atoms): 13 s (144 k-points, bands at 3 k-points) and 14 s (256 k-points, bands at 4 k-points) on 16 vCPUs (Intel Xeon).", "HSE06 single point, 2 runs (3 atoms): 8 s (256 k-points) and 10 s (144 k-points) on 16 vCPUs (Intel Xeon).", "Together these used 27 vCPU-minutes."]}}